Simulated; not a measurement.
{"step": "N2H4* → NH2NH* + H*", "covered_by": "N(CH3)2*, 3 in the cell, or 2.7 a nm²", "face": "Mo(110)", "about": "Part of a network of reactions for the thermal atomic layer deposition of Mo on itself. The slab was cut from the crystal at rev-vdW-DF2's lattice (a = 3.149 Å), and is 6.7 Å thick, with its lowest 50% of atoms held. In rev-vdW-DF2's tests of this slab with Cl, CO and an adatom, a finer k-mesh than the energies' moved an energy of adsorption by up to 0.03 eV (1.5%), a wider cell (where the site was the same) by 0.02 eV (0.8%), and more held layers by 0.02 eV (0.9%), where the percentages are of those energies' mean size. ", "method": "Plane-wave PAW DFT in our DFT code. rev-vdW-DF2 made the structures and vibrations, from starts that learned potentials proposed, and r²SCAN+rVV10, optB88-vdW and RPBE are single points on those structures. optB88-vdW is close kin to rev-vdW-DF2, so their agreement shows little. RPBE has no dispersion, so it binds large fragments too weakly, to the slab and to each other. A star marks what is adsorbed. Energies are electronic, with no zero-point energy unless they say so. PET-MAD ran with D3 dispersion. The slab is Mo64, with its lowest 32 atoms held, in a cell of 1.12 nm² by 22.5 Å, with a dipole correction. Its k-mesh is 2×2 shifted for structures and 3×3 for energies, which are extrapolated from a Gaussian smearing of 0.2 eV. Each energy had a search for lower electronic states. rev-vdW-DF2's also tested for a magnet, and the other methods have spin only where it found one. In a bond or a structure the slab's atoms are marked (s) and the layer's (l), and z is from the slab's highest atom under the layer alone. Atoms count as bonded within 1.22 times the sum of their covalent radii plus 0.1 Å, and hollows of different stacking aren't told apart. Wavenumbers are with the slab held still, so by the reduced mass the stretch of a bond to one of its atoms is too low, by up to about half where that atom is much the lighter. The layer is held still too, so the stretch of a heavy atom's bond to one of its light atoms can be several times too low. The layer's copies are spectators, and whatever the equation names is added to them. Every structure has that same count, which stay whole on the slab but are arranged anew, and its energy is taken against the layer alone, as its own search arranged it, which needn't be the lowest way. What is added can squeeze the spectators into the rest of a small cell, which can cost more than on a wide face at this coverage. Only a metal atom that is added, bare or in a complex, may bond to spectators, and not if one of its ligands is their like. Any other bond to one counts as another species, and so as another step. Whether such a layer would form, or last at a process's temperature, isn't tested here. Each reactant and product is at its lowest found, in a cell of its own with the whole layer.", "the_layer_alone_in_rev-vdW-DF2": {"copies_by_their_bonds": {"N to 2 Mo": 3}}, "search": "The learned potential PET-MAD began 18 scans and 40 guesses with the bonds half made, tried tops in 96 further arrangements of the spectators, and refined the lowest. DFT tried 3 of its lowest paths, and a lower one may exist. Moves between sites, of the spectators too, are taken to be faster than the step.", "known_errors": ["Against 15 barriers of small molecules on Ru, Rh, Ir and NiAl, derived from measurements (three are those of functionals that match molecular beams, one of them RPBE), the mean absolute error was 0.41 eV (46% of the mean size) in rev-vdW-DF2, 0.50 (55%) in r²SCAN+rVV10, 0.35 (39%) in optB88-vdW and 0.16 (18%) in RPBE. On average rev-vdW-DF2 put the 7 from the gas 0.56 eV (77%) too low, the 5 splittings on the surface 0.29 eV (31%) too low and the 3 recombinations 0.28 eV (22%) too high. In rev-vdW-DF2, 29 differences between them of over 0.2 eV (0.87 on average) were 58% off, and 86% had the right sign. So rev-vdW-DF2 missed our pass mark (0.2 eV and 25%, with differences under 50% off and 85% right in sign). RPBE met it. Trends between faces are barely tested. No measured case had a halogen, a precursor or a large ligand, or was on Mo or a silicide.", "That check is of clean faces. Among spectators only two values were checked, water's binding among O on Ru and CO's barrier to burning among O on Rh (with 0.44 of a layer, against the measured 0.5), and the mean absolute error was 0.18 eV (20% of the mean size) in rev-vdW-DF2, 0.33 (37%) in r²SCAN+rVV10, 0.18 (21%) in optB88-vdW and 0.27 (30%) in RPBE. These are too few for a pass.", "A lower arrangement may exist. A fragment that is no step's reactant has seldom had such a start.", "Of 161 random states and tops on covered faces, a search twice as long from another seed found one lower by over 0.1 eV for 29 (18%), by 1.12 eV at most, and only a higher one for 25. It found one for 1 of the 2 that had none.", "In 14 random cases with no spin in the narrower cells, VASP's r²SCAN+rVV10 gave the saddles' heights over their two ends within 0.008 eV of this program's on average (1.0% of their mean size), and 0.04 eV at worst."], "outcome": "The top is a saddle that was converged on DFT's forces, with a negative curvature along its mode. DFT relaxations from its two sides gave the structures before and after it. Those could stop at 0.05 eV/Å, so either may be a shelf and no true minimum.", "top_above_the_reactants_eV": {"covered": {"rev-vdW-DF2": 0.42, "r²SCAN+rVV10": 0.39, "optB88-vdW": 0.46, "RPBE": 0.55, "range": "0.16 eV, 35% of their mean size (0.07 eV without RPBE)"}, "clean": {"rev-vdW-DF2": 0.58, "r²SCAN+rVV10": 0.59, "optB88-vdW": 0.63, "RPBE": 0.69}}, "top_above_the_free_molecule_eV": {"covered": {"rev-vdW-DF2": -0.94, "r²SCAN+rVV10": -1.05, "optB88-vdW": -0.89, "RPBE": 0.09, "range": "1.14 eV, 154% of their mean size (0.16 eV without RPBE)", "signs": "differ, but only by RPBE's"}, "clean": {"rev-vdW-DF2": -1.15, "r²SCAN+rVV10": -1.29, "optB88-vdW": -1.09, "RPBE": -0.22}}, "top_above_the_products_eV": {"covered": {"rev-vdW-DF2": 1.87, "r²SCAN+rVV10": 1.97, "optB88-vdW": 1.91, "RPBE": 1.88, "range": "0.10 eV, 5% of their mean size (0.10 eV without RPBE)"}, "clean": {"rev-vdW-DF2": 1.83, "r²SCAN+rVV10": 1.93, "optB88-vdW": 1.87, "RPBE": 1.81}}, "reaction_energy_eV": {"covered": {"rev-vdW-DF2": -1.45, "r²SCAN+rVV10": -1.58, "optB88-vdW": -1.45, "RPBE": -1.33, "range": "0.25 eV, 17% of their mean size (0.13 eV without RPBE)", "signs": "agree"}, "clean": {"rev-vdW-DF2": -1.25, "r²SCAN+rVV10": -1.34, "optB88-vdW": -1.24, "RPBE": -1.12}}, "rise_of_the_top_from_the_clean_face_eV": {"rev-vdW-DF2": 0.22, "r²SCAN+rVV10": 0.23, "optB88-vdW": 0.2, "RPBE": 0.31, "range": "0.11 eV, 46% of their mean size (0.03 eV without RPBE)", "signs": "agree"}, "rates": {"about": "By transition-state theory, at kT/h over the highest in free energy of the top and the two sides, with no tunnelling, diffusion or count of equivalent paths. Where two fragments meet, a constant is per site, and is to be multiplied by both coverages. The adsorbate's atoms vibrate harmonically on a rigid slab, with imaginary modes and those under 50 cm⁻¹ raised to that, which understates the entropy of what is loosely bound. They leave out the layer's own vibrations and the entropy of its arrangements.", "°C": [200, 300, 400], "forward": {"rev-vdW-DF2_zero_point_change_to_the_top_eV": -0.16, "rev-vdW-DF2_prefactor_over_the_top_at_300_°C_per_s": "3.3e+12", "log10_rate_constant_per_s": {"rev-vdW-DF2": [9.7, 10.2, 10.6], "r²SCAN+rVV10": [10.0, 10.5, 10.8], "optB88-vdW": [9.2, 9.8, 10.3], "RPBE": [8.3, 9.1, 9.6], "range": [1.7, 1.4, 1.2], "range_without_RPBE": [0.8, 0.7, 0.5]}}, "backward": {"rev-vdW-DF2_zero_point_change_to_the_top_eV": -0.03, "rev-vdW-DF2_prefactor_over_the_top_at_300_°C_per_s": "1.4e+13", "log10_rate_constant_per_s": {"rev-vdW-DF2": [-6.5, -3.0, -0.6], "r²SCAN+rVV10": [-7.6, -4.0, -1.4], "optB88-vdW": [-7.0, -3.4, -0.9], "RPBE": [-6.7, -3.2, -0.7], "range": [1.1, 1.0, 0.8], "range_without_RPBE": [1.1, 1.0, 0.8]}}, "from_the_gas": {"about": "Of an ideal gas that is trapped at every collision, and then either leaves or takes this step, on 15 sites a nm². It assumes a free way to where the path begins, which may be a ready hole in the layer, so the real chance may be orders of magnitude lower.", "collisions_per_site_and_s_at_10_Pa": [14000.0, 13000.0, 12000.0], "log10_chance_per_collision_if_the_way_in_is_free": {"rev-vdW-DF2": [0.0, 0.0, 0.0], "r²SCAN+rVV10": [0.0, 0.0, 0.0], "optB88-vdW": [0.0, 0.0, 0.0], "RPBE": [-4.4, -4.4, -4.3], "range": [4.4, 4.4, 4.3], "range_without_RPBE": [0.0, 0.0, 0.0]}}}, "in_rev-vdW-DF2": {"apart": {"N2H4*": "N to 1 Mo (×2)", "H*": "H to 3 Mo", "NH2NH*": "N to 2 Mo; N to 1 Mo"}, "along_the_path": {"before": {"eV_against_the_top_on_the_structures_mesh": -0.35, "parting_N4–H6_Å": 1.04, "bonded": "N to 1 Mo (×2)"}, "top": {"eV_against_the_top_on_the_structures_mesh": 0.0, "parting_N4–H6_Å": 1.28, "bonded": "N to 1 Mo; N to 2 Mo; H to 1 Mo"}, "after": {"eV_against_the_top_on_the_structures_mesh": -1.84, "parting_N4–H6_Å": 2.9, "bonded": "N to 1 Mo; N to 2 Mo; H to 3 Mo"}}, "at_the_top": {"bonds_to_the_slab_Å": {"N1–Mo(s)": [2.3], "N4–Mo(s)": [2.23, 2.48], "H6–Mo(s)": [1.92]}, "own_bonds_Å": {"N1–H2": 1.03, "N1–H3": 1.03, "N1–N4": 1.47, "N4–H5": 1.03, "N4–H6": 1.28}, "bader_charge_e": -0.33, "bader_charges_e": {"N1": -0.74, "H2": 0.38, "H3": 0.35, "N4": -0.74, "H5": 0.35, "H6": 0.07}, "work_function_eV": {"the_layer_alone": 3.48, "with_it": 3.01}, "wavenumbers_cm-1": "1116i 155 197 262 317 422 543 762 835 995 1041 1198 1253 1503 1546 3206 3239 3346", "to_the_nearest_spectators_Å": ["H3–H(l) 2.09", "H2–H(l) 2.30", "H5–H(l) 3.05"], "structure_Å": "N1 0.00 0.00 2.07; H2 -0.97 0.05 2.40; H3 0.61 -0.44 2.78; N4 0.43 1.38 1.78; H5 0.36 1.98 2.62; H6 1.66 1.03 1.64; Mo(s) 0.20 -0.80 -0.08; Mo(s) 2.00 1.79 -0.09; Mo(s) -0.72 1.93 -0.05; H(l) 2.06 -1.80 3.43; H(l) -2.90 -1.15 2.07; H(l) -2.50 2.74 3.32"}}, "doubts": ["The barrier to getting through the layer from the gas has no estimate here, and may be what limits this step."], "run_times": ["a search for a fragment's layers with the learned potential PET-MAD (136 atoms): 2,316 s on 16 vCPUs (AMD EPYC).", "anneals by molecular dynamics, and relaxations with a learned potential, and not DFT (91 atoms): 99 s on one shared H100.", "relaxations with a learned potential, and not DFT (91 atoms): 2 s on one shared H100.", "rev-vdW-DF2 relaxation of a slab in our DFT code, 5 runs (91 atoms): 76 to 161 s each on 16 vCPUs (AMD EPYC, Intel Xeon).", "rev-vdW-DF2 single point on a slab in our DFT code, with a search for lower electronic states, 4 runs (91 to 97 atoms): 29 to 574 s each on 16 vCPUs (AMD EPYC, Intel Xeon).", "a search for a fragment's poses with the learned potential PET-MAD (70 atoms): 176 s on 16 vCPUs (AMD EPYC).", "a search for a step's saddles with the learned potential PET-MAD, 2 runs (70 to 97 atoms): 1,137 to 1,264 s each on 16 vCPUs (AMD EPYC).", "a search for a fragment's poses among spectators with the learned potential PET-MAD (97 atoms): 373 s on 16 vCPUs (AMD EPYC).", "rev-vdW-DF2 search for a saddle and its ends in our DFT code, with the learned potential PET-MAD choosing the steps (97 atoms): 880 s on 16 vCPUs (Intel Xeon).", "r²SCAN+rVV10 single point on a slab in our DFT code, with a search for lower electronic states, 2 runs (91 to 97 atoms): 222 to 415 s each on 16 vCPUs (AMD EPYC, Intel Xeon).", "optB88-vdW single point on a slab in our DFT code, with a search for lower electronic states, 2 runs (91 to 97 atoms): 119 to 137 s each on 16 vCPUs (Intel Xeon).", "RPBE single point on a slab in our DFT code, with a search for lower electronic states, 2 runs (91 to 97 atoms): 34 to 36 s each on 16 vCPUs (AMD EPYC).", "rev-vdW-DF2 force constants of an adsorbate by finite differences in our DFT code (97 atoms): 784 s on 16 vCPUs (Intel Xeon)."]}